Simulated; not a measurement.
{"formula": "Zn2In2O5", "space_group": "P6_3/mmc", "property": "effective masses", "method": {"name": "r²SCAN without spin–orbit coupling or phonons, as the bare bands' conductivity masses, averaged over each edge's carriers at 300 K", "program": "The DFT code and BoltzTraP2 26.3.1"}, "notes": ["A carrier's mass is the harmonic mean over directions.", "The distance to the next band is the least at one k-point, among the states within 0.1 eV of the edge.", "Spin–orbit coupling on its heavy atoms can change the masses markedly.", "The remaining notes are on the crystal's structure and ground state.", "The gap of an oxide of Zn, Cd, In or tetravalent Sn in r²SCAN is often half the real one."], "caution": "Some of these results are doubtful; see the notes after them.", "structure": {"cell": {"a": 3.43, "c": 22.791}, "sites": [["Zn", "4f", "1/3", "2/3", 0.6307], ["In", "2a", 0, 0, 0], ["In", "2c", "1/3", "2/3", 0.25], ["O", "2d", "1/3", "2/3", 0.75], ["O", "4f", "1/3", "2/3", 0.1544], ["O", "4f", "1/3", "2/3", 0.5449]], "relaxed_in": "r²SCAN", "starting_structure": "a calculated one from the Materials Project"}, "values": {"electron_mass_mₑ": 0.2, "electron_density_of_states_mass_mₑ": 0.19, "effective_density_of_conduction_states_at_300_K_per_cm3": 2.2e+18, "conduction_bottom_at": "Γ", "distance_to_the_next_conduction_band_eV": 0.55, "hole_mass_mₑ": 3.0, "hole_masses_by_direction_mₑ": {"in the ab plane": 2.2, "along c": 12}, "hole_density_of_states_mass_mₑ": 5.3, "effective_density_of_valence_states_at_300_K_per_cm3": 3.1e+20, "valence_top_at": "Γ", "distance_to_the_next_valence_band_eV": 0.0}, "ground_state": {"method": "r²SCAN", "program": "dft", "energy_above_hull_meV_per_atom": 97, "magnetic_order": "none"}, "notes_on_the_results": {"notes": ["Two bands meet at the valence top.", "The gap of these bands, 1.29 eV, is well under HSE06's with spin–orbit coupling, 2.42, so a light band's mass is probably too light.", "The remaining notes are on the crystal's structure and ground state.", "The crystal's relaxation began in space group P6_3mc with 18 atoms in the primitive cell, and ended within 0.03 Å of the higher symmetry of space group P6_3/mmc."], "on_the_method": {"known_error": "We have no test on bands as narrow as its holes', whose masses depend strongly on the functional, and whose real carriers often hop as small polarons."}}, "run_times": {"this_property": ["r²SCAN single point with band energies, 2 runs (18 atoms, 49 k-points): 12 s (bands at 38 k-points) and 13 s (bands at 40 k-points) on 4 vCPUs (AMD EPYC).", "r²SCAN single point with band energies, 4 runs (18 atoms, 49 k-points): from 13 s (bands at 157 k-points) to 18 s (bands at 320 k-points) on 16 vCPUs (AMD EPYC), summing to 64 s.", "BoltzTraP2, band interpolation and Boltzmann transport (18 atoms, 11 bands, 380 irreducible k-points): 21 s on 4 vCPUs (Intel Xeon).", "Together these used 20 vCPU-minutes."]}}